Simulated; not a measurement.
{"material": "amorphous SiO₂/largely crystalline HfO₂ with an oxide layer of 75% W and 25% Rb", "family": "dipole layers between amorphous silica and largely crystalline hafnia", "design": {"dopant": "W", "codopant": "Rb", "share": 25}, "added_cations_1e14_per_cm2": {"Rb": 1.81, "W": 5.44}, "method": "Learned potentials made this structure. NEP89 quenched the two films, and PET-MAD relaxed them, and then, with every mass set to 25 u, melted the middle of the stack at 5000 K, held it at 3200 K for 4.5 ps, cooled it to 1400 K in 9 ps and then to 100 K, and relaxed it. r²SCAN at 500 eV (PAW, Γ point, dipole correction) then relaxed it for up to 12 steps, towards 0.12 eV/Å. Atoms tagged 0 stayed where the potentials put them, and those tagged 2 moved as one body. The undoped stacks' and crystalline oxides' values were calculated beforehand in the DFT code, with the same PAW files. A threshold shift is the vacuum step of a blank, which is the same stack with a layer of HfO₂, less this stack's.", "check_against_measurements": "This method missed its check: for six elements, differences between mean shifts were 0.32 V off, where 0.25 was allowed and predicting no change gives 0.44. That supports a large change's direction, and not its size. The other quantities are unchecked. No measured shift was compared for Rb. No measured shift was compared for W.", "limits": "There is no silicon channel, gate metal or fixed charge, and the layer was put at the interface by hand. The potentials have no explicit long-range electrostatics. PET-MAD's energies favour large dipoles more than r²SCAN's do, so it probably exaggerates differences between layers. The slab's free faces can set its gap. The melt's height is fixed by an assumed volume for each oxide, which the added thickness mostly repeats.", "note": "This is one small glass. Its step scatters from glass to glass by 0.6 to 1.2 V, depending on the layer, so only the mean of many is a prediction. A state's shares are as the DFT code divides it among the atoms, and another division would give other shares.", "zero_of_the_shifts": "The blank only adds HfO₂ to HfO₂, which should shift nothing, yet its vacuum step lies 0.26 ± 0.05 V from that of the stack with no layer, for an unknown cause. So the zero of these shifts is unsure by about that much, and those from the blank were mostly more negative than the measured ones.", "threshold_shift_of_all_cells_V": {"mean": -0.943, "standard_error": 0.091, "cells": 125, "mean_from_the_stack_with_no_layer": -0.665}, "r2SCAN": {"vacuum_step_hafnia_less_silica_eV": 0.292, "slab_gap_eV": 3.026, "highest_filled_state_shares": {"O": 0.94, "Si": 0.0, "Hf": 0.06, "Rb": 0.0, "W": 0.0}, "lowest_empty_state_shares": {"O": 0.4, "Si": 0.0, "Hf": 0.13, "Rb": 0.0, "W": 0.46}, "threshold_shift_V": -1.885, "largest_force_left_eV_per_angstrom": 0.258, "dopants": {"Rb": {"effective_coordination_number": 7.67, "oxygen_bond_angstrom": 3.012, "share_of_its_oxygens_on_Si": 0.44, "share_of_its_oxygens_on_Hf": 0.44}, "W": {"effective_coordination_number": 4.09, "oxygen_bond_angstrom": 1.788, "share_of_its_oxygens_on_Si": 0.0, "share_of_its_oxygens_on_Hf": 0.8}}, "Si_O_Si_bridges": 48, "oxygens_on_one_Si": 0, "O_O_bonds": 0}, "structure_from_the_learned_potentials": {"cell_angstrom": [10.5, 10.5, 31.0], "elements": "O O O Si O O Si O O Si Si Si O O Si Si O Si O Si O Si Si Si O O Si O Si O O O Si Si O O Si O O Si O O Si O O O O O O O O O O Si O Si Si O O Si O O O O O O O O Si O O O O O O O Hf Hf Hf Hf Hf Hf O Hf O Hf O O O O Hf O Hf O O O Hf O O Hf O O O O O O Hf Hf O O O O Hf Hf O O O O O O O O O O Hf O O O O O Hf Hf Hf Hf O Hf O Hf O O O O O Hf O O Rb W W W O O O O O O O O O O W W O O W O O Rb O O O", "tags": "100100001000001110111101111100100010100001000010111100110001100001110101211222212111111212221122221122111111212121212111212221212211222212121221111111111111111111111111111", "positions_angstrom": [[1.102, 10.048, 12.992], [1.394, 6.51, 7.727], [8.62, 4.161, 5.47], [0.56, 6.375, 11.197], [8.257, 10.079, 9.01], [5.277, 7.773, 5.942], [3.845, 8.242, 6.51], [9.301, 0.424, 6.908], [4.964, 8.314, 10.506], [4.896, 7.31, 9.22], [1.675, 0.043, 9.095], [8.517, 4.153, 8.598], [9.757, 8.275, 7.641], [2.667, 0.768, 8.058], [8.384, 10.122, 10.596], [6.986, 2.358, 11.385], [5.633, 2.175, 12.261], [6.628, 7.547, 6.796], [4.393, 5.89, 9.886], [2.52, 10.439, 12.197], [4.046, 2.047, 10.193], [7.596, 7.972, 12.409], [4.367, 3.67, 6.512], [4.689, 8.163, 12.117], [9.902, 9.862, 11.136], [7.747, 6.367, 12.157], [8.439, 5.058, 11.504], [0.667, 7.628, 12.222], [2.022, 5.938, 6.345], [6.277, 7.185, 8.362], [7.56, 8.817, 11.043], [3.202, 4.806, 6.378], [3.911, 0.792, 7.048], [8.727, 9.536, 7.559], [6.514, 2.669, 9.855], [3.847, 7.892, 8.114], [10.399, 9.031, 12.453], [3.892, 2.138, 6.09], [4.679, 3.568, 8.102], [0.535, 7.675, 8.448], [0.061, 2.708, 6.639], [7.909, 3.583, 12.004], [7.195, 4.681, 6.14], [7.486, 8.92, 6.728], [1.434, 8.998, 8.692], [0.747, 5.16, 5.628], [8.955, 8.567, 13.196], [3.81, 9.864, 6.267], [10.491, 7.013, 9.83], [7.894, 1.004, 11.322], [6.088, 8.212, 12.992], [10.048, 5.216, 11.787], [7.202, 4.192, 7.678], [10.064, 4.243, 6.289], [1.501, 6.03, 16.218], [3.572, 5.556, 11.268], [5.148, 2.332, 9.03], [7.341, 6.294, 6.079], [0.371, 0.977, 8.894], [4.102, 2.459, 11.764], [2.178, 10.488, 10.624], [2.702, 7.331, 5.755], [9.688, 4.899, 7.741], [8.979, 2.593, 8.714], [5.714, 4.137, 5.662], [1.982, 5.684, 10.985], [3.738, 4.037, 11.804], [8.237, 5.009, 9.918], [9.943, 1.676, 7.763], [3.993, 6.709, 12.336], [5.21, 1.019, 8.044], [3.686, 9.371, 12.556], [10.003, 0.861, 25.53], [3.559, 3.648, 16.1], [3.182, 9.635, 21.852], [1.253, 3.254, 23.514], [3.006, 4.671, 23.996], [1.253, 2.009, 25.102], [8.259, 7.253, 25.105], [1.015, 2.492, 21.538], [6.505, 4.672, 23.995], [8.517, 3.282, 21.307], [3.025, 1.479, 12.548], [6.3, 5.502, 20.294], [10.117, 7.22, 21.31], [4.943, 7.436, 18.075], [5.126, 4.534, 14.082], [8.265, 8.503, 23.523], [6.685, 7.169, 21.355], [1.255, 5.782, 23.715], [10.006, 9.918, 24.008], [1.257, 8.503, 23.522], [1.31, 9.036, 21.38], [9.776, 1.769, 22.136], [10.009, 8.55, 25.485], [3.005, 8.552, 25.478], [8.254, 2.006, 25.1], [3.003, 3.304, 25.47], [0.996, 3.515, 17.462], [7.642, 4.507, 17.473], [10.004, 3.302, 25.476], [4.754, 0.533, 23.711], [6.623, 6.252, 18.35], [9.881, 9.709, 21.889], [4.581, 6.709, 19.937], [10.148, 4.503, 21.867], [4.661, 8.26, 21.324], [9.682, 0.64, 20.221], [4.756, 5.786, 23.707], [5.135, 1.501, 20.242], [6.502, 3.303, 25.466], [10.201, 2.676, 19.94], [3.003, 9.92, 24.004], [8.411, 8.234, 21.468], [3.01, 6.109, 25.524], [6.924, 4.472, 21.914], [8.257, 0.53, 23.716], [7.816, 1.528, 20.501], [8.836, 2.953, 16.621], [7.814, 4.278, 19.523], [3.004, 0.863, 25.526], [2.294, 4.204, 21.245], [1.252, 0.531, 23.717], [4.752, 3.259, 23.512], [6.504, 9.92, 24.004], [5.121, 9.119, 19.497], [6.506, 6.109, 25.523], [2.143, 0.32, 17.848], [8.26, 3.254, 23.514], [8.257, 5.782, 23.712], [2.613, 2.222, 16.98], [6.532, 0.057, 19.961], [4.753, 2.009, 25.096], [4.758, 7.256, 25.102], [10.005, 6.108, 25.528], [10.006, 4.669, 24.0], [1.153, 0.549, 20.689], [1.256, 7.254, 25.106], [9.422, 5.628, 17.258], [6.507, 8.551, 25.476], [0.538, 8.884, 16.464], [4.756, 8.508, 23.52], [6.502, 0.863, 25.524], [1.135, 5.841, 21.083], [4.116, 0.942, 16.334], [2.466, 7.285, 21.359], [8.412, 8.056, 16.093], [0.664, 5.265, 17.487], [9.838, 1.466, 16.51], [1.565, 9.154, 17.833], [2.996, 8.103, 17.765], [6.371, 9.665, 21.811], [4.799, 4.217, 20.507], [6.697, 0.626, 17.901], [0.997, 1.699, 15.759], [1.189, 5.924, 19.087], [5.976, 3.457, 17.032], [2.981, 2.614, 18.965], [4.452, 6.192, 16.545], [3.015, 1.9, 21.852], [5.721, 0.148, 16.465], [3.872, 2.708, 20.511], [6.946, 5.428, 15.827], [9.841, 0.578, 18.072], [5.17, 4.685, 15.792], [8.287, 9.457, 19.857], [6.541, 0.428, 14.994], [0.015, 2.336, 13.011], [5.632, 8.851, 16.681], [0.72, 8.807, 19.396], [9.124, 0.474, 15.305]]}, "structure_after_r2SCAN": {"cell_angstrom": [10.5, 10.5, 31.0], "elements": "O O O Si O O Si O O Si Si Si O O Si Si O Si O Si O Si Si Si O O Si O Si O O O Si Si O O Si O O Si O O Si O O O O O O O O O O Si O Si Si O O Si O O O O O O O O Si O O O O O O O Hf Hf Hf Hf Hf Hf O Hf O Hf O O O O Hf O Hf O O O Hf O O Hf O O O O O O Hf Hf O O O O Hf Hf O O O O O O O O O O Hf O O O O O Hf Hf Hf Hf O Hf O Hf O O O O O Hf O O Rb W W W O O O O O O O O O O W W O O W O O Rb O O O", "tags": "100100001000001110111101111100100010100001000010111100110001100001110101211222212111111212221122221122111111212121212111212221212211222212121221111111111111111111111111111", "positions_angstrom": [[1.156, 10.016, 12.962], [1.394, 6.51, 7.727], [8.62, 4.161, 5.47], [0.58, 6.346, 11.187], [8.257, 10.079, 9.01], [5.277, 7.773, 5.942], [3.845, 8.242, 6.51], [9.301, 0.424, 6.908], [4.993, 8.324, 10.49], [4.896, 7.31, 9.22], [1.675, 0.043, 9.095], [8.517, 4.153, 8.598], [9.757, 8.275, 7.641], [2.667, 0.768, 8.058], [8.401, 10.091, 10.601], [7.002, 2.329, 11.38], [5.647, 2.166, 12.253], [6.628, 7.547, 6.796], [4.402, 5.892, 9.887], [2.557, 10.445, 12.187], [4.038, 2.096, 10.188], [7.646, 7.959, 12.439], [4.367, 3.67, 6.512], [4.732, 8.178, 12.108], [9.935, 9.853, 11.118], [7.829, 6.375, 12.134], [8.456, 5.041, 11.5], [0.667, 7.606, 12.198], [2.022, 5.938, 6.345], [6.277, 7.185, 8.362], [7.616, 8.771, 11.044], [3.202, 4.806, 6.378], [3.911, 0.792, 7.048], [8.727, 9.536, 7.559], [6.517, 2.647, 9.848], [3.847, 7.892, 8.114], [10.432, 9.026, 12.443], [3.892, 2.138, 6.09], [4.679, 3.568, 8.102], [0.535, 7.675, 8.448], [0.061, 2.708, 6.639], [7.951, 3.546, 11.956], [7.195, 4.681, 6.14], [7.486, 8.92, 6.728], [1.434, 8.998, 8.692], [0.747, 5.16, 5.628], [9.001, 8.591, 13.203], [3.81, 9.864, 6.267], [10.51, 6.991, 9.817], [7.898, 0.975, 11.296], [6.126, 8.212, 12.979], [10.077, 5.166, 11.732], [7.202, 4.192, 7.678], [10.064, 4.243, 6.289], [2.442, 6.274, 15.466], [3.597, 5.567, 11.285], [5.148, 2.332, 9.03], [7.341, 6.294, 6.079], [0.371, 0.977, 8.894], [4.122, 2.477, 11.766], [2.203, 10.494, 10.609], [2.702, 7.331, 5.755], [9.688, 4.899, 7.741], [8.979, 2.593, 8.714], [5.714, 4.137, 5.662], [2.007, 5.664, 10.976], [3.799, 4.063, 11.862], [8.228, 5.01, 9.908], [9.943, 1.676, 7.763], [3.988, 6.753, 12.317], [5.21, 1.019, 8.044], [3.755, 9.413, 12.522], [11.131, 1.283, 25.154], [4.447, 3.944, 15.628], [4.308, 9.974, 21.457], [2.382, 3.676, 23.138], [4.134, 5.093, 23.619], [2.381, 2.43, 24.725], [9.387, 7.675, 24.729], [2.121, 2.903, 21.158], [7.633, 5.094, 23.618], [9.611, 3.673, 20.917], [3.048, 1.488, 12.524], [7.378, 5.895, 19.928], [10.975, 7.472, 20.77], [5.907, 7.811, 17.764], [5.91, 5.019, 13.676], [9.393, 8.924, 23.146], [7.766, 7.577, 21.011], [2.383, 6.204, 23.338], [11.134, 10.339, 23.632], [2.385, 8.925, 23.145], [2.443, 9.419, 21.028], [10.86, 2.153, 21.74], [11.137, 8.971, 25.108], [4.133, 8.973, 25.102], [9.383, 2.428, 24.724], [4.131, 3.726, 25.094], [1.892, 3.903, 16.951], [8.542, 4.865, 17.043], [11.132, 3.724, 25.099], [5.882, 0.955, 23.335], [7.604, 6.653, 17.945], [11.006, 10.065, 21.517], [5.651, 7.14, 19.659], [11.247, 4.874, 21.485], [5.906, 8.738, 20.952], [10.801, 1.02, 19.875], [5.884, 6.208, 23.33], [6.109, 1.856, 19.576], [7.63, 3.724, 25.089], [11.265, 3.064, 19.563], [4.131, 10.341, 23.628], [9.482, 8.659, 21.076], [4.138, 6.53, 25.147], [7.97, 4.847, 21.513], [9.385, 0.951, 23.339], [8.888, 1.943, 20.076], [9.652, 3.255, 16.188], [8.884, 4.714, 19.092], [4.132, 1.285, 25.15], [3.238, 4.561, 20.458], [2.38, 0.953, 23.34], [5.88, 3.681, 23.135], [7.632, 10.342, 23.627], [6.291, 9.494, 19.056], [7.634, 6.531, 25.146], [3.03, 0.563, 17.204], [9.388, 3.676, 23.137], [9.385, 6.204, 23.335], [3.452, 2.531, 16.473], [7.639, 0.508, 19.48], [5.881, 2.431, 24.719], [5.886, 7.677, 24.725], [11.133, 6.529, 25.151], [11.134, 5.091, 23.623], [2.282, 0.982, 20.332], [2.384, 7.676, 24.73], [10.321, 5.919, 16.547], [7.635, 8.973, 25.099], [1.433, 8.885, 16.195], [5.884, 8.93, 23.143], [7.63, 1.284, 25.148], [2.033, 6.185, 20.392], [5.102, 1.344, 15.986], [3.285, 7.612, 20.815], [9.274, 8.5, 16.194], [1.577, 5.654, 16.803], [10.668, 1.77, 16.152], [2.474, 9.412, 17.484], [3.933, 8.396, 17.595], [7.462, 10.124, 21.373], [5.879, 4.568, 19.813], [7.787, 0.926, 17.367], [1.758, 2.025, 15.3], [2.017, 6.443, 18.385], [6.857, 3.848, 16.646], [3.878, 2.892, 18.402], [5.322, 6.535, 16.243], [4.203, 2.436, 21.377], [6.67, 0.495, 16.008], [4.879, 3.105, 19.879], [7.789, 5.78, 15.399], [10.867, 0.968, 17.731], [6.003, 5.067, 15.403], [9.363, 9.876, 19.45], [7.391, 0.742, 14.467], [-0.011, 2.312, 12.73], [6.467, 9.209, 16.25], [1.635, 9.331, 19.083], [9.928, 0.649, 15.076]]}, "run_times": ["melt and quench of 2 cells with the learned potential PET-MAD, 64 runs (171 atoms): 2,789 to 5,677 s each on 4 vCPUs (AMD EPYC, Intel Xeon).", "r²SCAN relaxation, 128 runs (171 atoms): 146 to 1,477 s each on 16 vCPUs (AMD EPYC, Intel Xeon).", "HSE06 single point, 4 runs (171 atoms): 483 to 1,180 s each on 16 vCPUs (AMD EPYC, Intel Xeon)."]}